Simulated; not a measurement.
{"property": "formation energy and charge levels of a defect in a 2D semiconductor or insulator", "host": "monolayer PdSe₂ (pentagonal)", "formula": "PdSe2", "defect": "Cu on a site of Pd beside a vacancy on a site of Se", "symbol": "Cu_Pd–v_Se", "series": ["Atoms on a site of Pd, beside a vacancy on a site of Se, in monolayer PdSe₂, with what is put in changing", "Monolayers with Cu on the site of a cation beside a vacancy on the site of an anion, with the host changing"], "method": "Plane-wave PAW DFT in our DFT code, on a free-standing monolayer that repeats only in its plane, with no symmetry and no vibrations. r²SCAN+rVV10 made 85 rough relaxations in a cell of 48 sites at one k-point, from different sites, remade bonds, random moves and net spins, and from the lowest neutral shapes among 120 relaxations in a learned potential. The search had no starts from the learned potential PET-MAD. In 3,051 other cases its starts gave a neutral form over 0.1 eV (4% of a typical gap) below the other first starts' in 1.0%, and such a form of another defect in 2.4%. That test covered only neutral states. r²SCAN+rVV10 relaxed the lowest few at each charge in the main cell of 72 sites at Γ, and HSE06, which has no dispersion here, relaxed the lowest few of those, and each charge's shape at the next. r²SCAN+rVV10 also tried HSE06's lowest. rev-vdW-DF2 relaxed only r²SCAN+rVV10's lowest, or failing that HSE06's. Each of these three functionals has its own lattice, which is held. Forces were brought under 0.025 eV/Å. The charges from −2 to +2 were tried. The screened hybrid is a single point on HSE06's structure. It is r²SCAN with a share of exact exchange that follows the sheet's calculated screening, from 7% at short range to 100% at long range. Spin–orbit coupling is only in the values that name it, which are single points with any moment along the normal. Each listed charge's lowest state in the main cell was tested by our DFT code's search for lower electronic states. A charged cell is corrected to a lone defect by our own form of the dielectric-slab correction (after Komsa and others, Phys. Rev. X 4, 031044), with r²SCAN+rVV10's static polarisabilities and the far atoms' potentials.", "lab_check_and_known_error": "This kind missed its lab check for levels, sites and ionisation energies, and passed it for the type of doping. The levels were measured by tunnelling in Mo and W dichalcogenides on substrates, while these sheets are free, and are themselves uncertain by 0.1 to 0.35 eV. With spin–orbit shifts added, HSE06's one-electron levels missed 21 measured depths by 0.30 eV on average (14% of the gap, against a mark of 10%), mostly by being shallower, and ordered 87% of clearly different pairs rightly. Its charge transition levels missed 12 by 0.29 eV (15%), the screened hybrid's by 0.27 (14%), and both ordered only 55% rightly. HSE06 had the measured type of doping in 24 of 26 cases, and the site, shape or spin in 10 of 14, some of them measured on thicker crystals, and two hosts' ionisation energies missed by 3% on average. Before doubtful measurements were set aside those were 25 of 29, 10 of 15 and, for three hosts, 6%. No formation energy was checked against a measurement. In r²SCAN+rVV10, and mostly in Mo and W dichalcogenides, a cell about twice as large moved formation energies and levels by 0.02 eV on average (under 1% of the mean energy or gap), though a shallow carrier's can move by 0.2. In that functional VASP repeated 49 formation energies to 0.02 eV on average (0.7% of their mean size), and 99 levels to under 0.01 eV (0.3% of the gap). In 59 cases from across this kind, a search with three times the starts found an HSE06 state that was over 0.1 eV lower (4% of a typical gap) at 10 of 195 charges, by up to 0.85 eV, though at none in a Mo or W dichalcogenide.", "definitions": "A defect counts as named while its guests stay near their sites and no other atom leaves its own by most of a bond. Other defects of the same atoms, such as swaps, weren't searched in full. Charge transition levels are thermodynamic, between the lowest shapes and spins found at each charge, and include the weakly screened energy of charging a sheet in vacuum. Of the band gaps, only the screened hybrid's and G₀W₀'s have that energy too, so a level just beyond another method's edge (a negative depth) can be inside a free sheet's gap. The screened hybrid's depths can be a few tenths of an eV too large, as its gap is mostly wider than G₀W₀'s and lacks spin–orbit coupling. A substrate or a dielectric would narrow the gap, and make donors and acceptors shallower. A carrier spreads over the cell if its mean weight on the outer half of the atoms is over 60% of that on all. A charge that is only such a carrier isn't counted, and a method that doesn't hold a charge has no value for its levels. A defect that is positive at mid-gap acts as a donor, and one that is negative as an acceptor, while a neutral one may still be a deep trap. There two charges are given where a level lies within 0.1 eV, and a neutral defect's spread carrier counts as given up. The screening length is 2π times the in-plane polarisability. One-electron levels are Kohn–Sham eigenvalues above that method's valence band, aligned by the far atoms with no charge correction. They're among the ten bands on either side of the last filled one, less those that spread over the cell. Without spin or spin–orbit coupling each holds two electrons. HSE06's solid reservoirs have r²SCAN+rVV10's cells, which are scaled to its own minimum unless they hold layers, chains or molecules. In a limit that is rich in one of the host's elements, the monolayer sets the other's, and no further compound is considered. A method in which the monolayer is unstable against its elements has no such limits. Heights count from the bent sheet, and nearest atoms are in Å from the defect's middle, with z along the normal. Moments are Hirshfeld's. A small v is a vacancy.", "notes": ["HSE06 suits metals poorly, so its formation energies that rest on metallic Pd are less sure, though the levels don't rest on that. In HSE06, r²SCAN+rVV10 and rev-vdW-DF2 that metal has a cohesion of about 3.0, 4.4 and 4.0 eV an atom.", "Cu_Pd–v_Se(+1) is counted, in r²SCAN+rVV10 and the runs that start from it, with a net spin of 0 μB and another shape. There: One Se lies 1.04 Å inwards and 0.56 Å sideways from a site of Se, with 1 Cu at 2.41 Å and 2 Pd at 2.59 and 2.96 Å. One Cu lies 0.22 Å along the normal and 0.07 Å sideways from a site of Pd, with 4 Se at 2.32, 2.37 and 2.41 (×2) Å. A site of Se is empty, and around it Pd–Pd is 3.90 Å, against 4.06 Å in the perfect sheet.", "Cu_Pd–v_Se(+1) has another spin within 0.05 eV in HSE06, so its spin is undecided.", "At the charge +2, HSE06 didn't hold a further hole at the defect.", "In HSE06 the level to the charge -2 lies well inside the conduction band, and isn't listed.", "In HSE06 the charge +1 is stable over less than 0.15 eV, which is within the method's error."], "host_values": {"lattice_constants_Å": {"HSE06": [5.681, 5.846], "r²SCAN+rVV10": [5.642, 5.846], "rev-vdW-DF2": [5.678, 5.882]}, "bonds_in_HSE06_Å": {"Se–Se": [2.37], "Pd–Se": [2.43, 2.44]}, "band_gap_eV": {"HSE06": 2.21, "screened hybrid": 2.8, "r²SCAN+rVV10": 1.61, "rev-vdW-DF2": 1.39, "r²SCAN+rVV10 with spin–orbit coupling": 1.6, "G₀W₀ from r²SCAN, on HSE06's structure": 2.54}, "valence_band_from_the_vacuum_eV": {"HSE06": -5.97, "screened hybrid": -6.3, "r²SCAN+rVV10": -5.61, "rev-vdW-DF2": -5.6, "r²SCAN+rVV10 with spin–orbit coupling": -5.61}, "static_screening_length_in_r²SCAN+rVV10_Å": 28.5, "formation_energy_eV_per_formula_unit": {"HSE06": -1.3, "r²SCAN+rVV10": -0.51, "rev-vdW-DF2": -0.38}}, "formation_energy_when_neutral_eV": {"from fcc Cu, fcc Pd and solid Se (P3_121)": {"HSE06": 3.0, "r²SCAN+rVV10": 2.55, "rev-vdW-DF2": 2.35}, "on the two limits": "They are lower bounds, since a guest's own compounds with the host's elements may form first, which can raise them by several eV.", "Se-rich, with Cu from fcc Cu": {"HSE06": 1.69, "r²SCAN+rVV10": 2.04, "rev-vdW-DF2": 1.96}, "Pd-rich, with Cu from fcc Cu": {"HSE06": 2.35, "r²SCAN+rVV10": 2.29, "rev-vdW-DF2": 2.16}}, "energy_to_part_it_into_its_two_neutral_defects_eV": {"HSE06": 0.52, "r²SCAN+rVV10": 0.51, "rev-vdW-DF2": 0.56}, "charge_with_the_Fermi_level_at_mid_gap": {"HSE06": "0", "screened hybrid": "0", "r²SCAN+rVV10": "0", "rev-vdW-DF2": "0"}, "charges_stable_within_the_gap": {"HSE06": [1, 0, -1], "screened hybrid": [1, 0, -1]}, "charge_transition_levels": [{"transition": "(+1/0)", "caution": "Some of these results are doubtful; see the notes after them.", "from_the_vacuum_eV": {"HSE06": -5.97, "screened hybrid": -5.97, "r²SCAN+rVV10": -5.75, "rev-vdW-DF2": -5.81, "r²SCAN+rVV10 with spin–orbit coupling": -5.75}, "above_the_valence_band_eV": {"HSE06": 0.0, "screened hybrid": 0.33, "r²SCAN+rVV10": -0.14, "rev-vdW-DF2": -0.21, "r²SCAN+rVV10 with spin–orbit coupling": -0.14}, "below_the_conduction_band_eV": {"HSE06": 2.21, "screened hybrid": 2.47, "r²SCAN+rVV10": 1.75, "rev-vdW-DF2": 1.6, "r²SCAN+rVV10 with spin–orbit coupling": 1.75}, "notes_on_the_results": {"caution": ["At the charge +1, r²SCAN+rVV10 has another shape or spin than HSE06, and rev-vdW-DF2 starts from that."]}}, {"transition": "(0/-1)", "from_the_vacuum_eV": {"HSE06": -4.77, "screened hybrid": -4.75, "r²SCAN+rVV10": -4.67, "rev-vdW-DF2": -4.77, "r²SCAN+rVV10 with spin–orbit coupling": -4.67}, "above_the_valence_band_eV": {"HSE06": 1.21, "screened hybrid": 1.54, "r²SCAN+rVV10": 0.94, "rev-vdW-DF2": 0.82, "r²SCAN+rVV10 with spin–orbit coupling": 0.94}, "below_the_conduction_band_eV": {"HSE06": 1.0, "screened hybrid": 1.26, "r²SCAN+rVV10": 0.67, "rev-vdW-DF2": 0.57, "r²SCAN+rVV10 with spin–orbit coupling": 0.67}}], "agreement_of_the_methods": "HSE06, r²SCAN+rVV10 and rev-vdW-DF2 agree on the sign of the formation energy from the elements, and span 0.65 eV, or 22% of the largest. HSE06, screened hybrid, r²SCAN+rVV10 and rev-vdW-DF2 agree on its charge at mid-gap. From the vacuum, the 4 functionals' (+1/0) levels span 0.22 eV, or 10% of HSE06's gap. From the vacuum, the 4 functionals' (0/-1) levels span 0.10 eV, or 5% of HSE06's gap.", "states": [{"charge": 1, "method": "HSE06", "net_spin_μB": 2, "structure": "One Cu lies 0.14 Å along the normal and 0.21 Å sideways from a site of Pd, with 3 Se at 2.34 (×2) and 2.40 Å. A site of Se is empty, and around it Pd–Se is 2.88 Å, against 3.60 Å in the perfect sheet. The two sites are 2.43 Å apart. Of the host's atoms, these have drawn together: Pd–Se from 3.60 to 2.88 Å. The sheet bends by 0.3 Å across the cell.", "largest_moments_μB": ["Se 0.71", "Cu 0.33", "Se 0.27", "Pd 0.12", "Pd 0.11", "Se 0.10", "Se 0.07"], "Bader_charges_e": ["Cu +0.50"], "one_electron_levels_in_the_gap_eV": {"HSE06": ["1.53: up, empty, 54% on Se, 46% on Pd", "0.62: down, empty, 72% on Se, 27% on Pd", "0.81: down, empty, 57% on Se, 30% on Cu, 13% on Pd", "1.57: down, empty, 54% on Se, 45% on Pd"], "r²SCAN+rVV10 with spin–orbit coupling": ["0.56 (×2): empty", "1.09 (×2): empty", "1.26 (×2): empty"]}, "charge_correction_eV": 0.65, "nearest_atoms": ["Cu 0.34 -1.22 -0.14", "Se 0.49 2.46 0.06", "Pd -2.35 2.04 0.06", "Se -1.79 -1.66 0.73", "Se 2.39 -0.32 -0.82", "Se 0.90 -3.40 -0.95", "Pd 2.91 1.86 0.11", "Se -3.02 -0.24 -0.70", "Se 3.68 -1.75 0.57", "Se -2.03 4.24 0.99", "Se -0.28 -4.66 0.66", "Pd 0.19 4.85 0.26"], "next_states_found": [{"higher_by_eV": {"HSE06": 0.0}, "net_spin_μB": 0, "structure": "One Cu lies 0.14 Å along the normal and 0.21 Å sideways from a site of Pd, with 3 Se at 2.34 (×2) and 2.40 Å. A site of Se is empty, and around it Pd–Se is 2.86 Å, against 3.60 Å in the perfect sheet. The two sites are 2.43 Å apart. Of the host's atoms, these have drawn together: Pd–Se from 3.60 to 2.86 Å. The sheet bends by 0.3 Å across the cell. Its moments are opposed (a broken-symmetry state), so this isn't a true gap between multiplets."}, {"higher_by_eV": {"HSE06": 0.0}, "net_spin_μB": 0, "structure": "One Se lies 0.96 Å inwards and 0.56 Å sideways from a site of Se, with 1 Cu at 2.40 Å and 2 Pd at 2.60 and 2.93 Å. One Cu lies 0.22 Å along the normal and 0.05 Å sideways from a site of Pd, with 4 Se at 2.32, 2.38 and 2.41 (×2) Å. A site of Se is empty, and around it Pd–Pd is 3.94 Å, against 4.08 Å in the perfect sheet. The sheet bends by 0.2 Å across the cell."}]}, {"charge": 0, "method": "HSE06", "net_spin_μB": 1, "structure": "One Cu lies 0.06 Å along the normal and 0.14 Å sideways from a site of Pd, with 3 Se at 2.34 (×2) and 2.41 Å. A site of Se is empty, and around it Pd–Se is 2.75 Å, against 3.60 Å in the perfect sheet. The two sites are 2.43 Å apart. Of the host's atoms, these have drawn together: Pd–Se from 3.60 to 2.75 Å. The sheet bends by 0.1 Å across the cell.", "largest_moments_μB": ["Cu 0.33", "Se 0.24", "Se 0.09", "Se 0.08", "Se 0.06"], "Bader_charges_e": ["Cu +0.52"], "one_electron_levels_in_the_gap_eV": {"HSE06": ["0.04: up, filled, 72% on Se, 25% on Pd", "0.16: up, filled, 72% on Se, 27% on Pd", "1.89: up, empty, 54% on Se, 46% on Pd", "0.21: down, filled, 72% on Se, 27% on Pd", "0.97: down, empty, 56% on Se, 31% on Cu, 12% on Pd", "1.91: down, empty, 54% on Se, 45% on Pd"], "r²SCAN+rVV10 with spin–orbit coupling": ["0.07: filled", "0.15: filled", "0.18: filled", "0.46: empty", "1.31 (×2): empty"]}, "nearest_atoms": ["Cu 0.32 -1.19 -0.06", "Se 0.43 2.41 -0.39", "Pd -2.26 2.00 -0.05", "Se 2.37 -0.33 -0.77", "Se -1.82 -1.70 0.78", "Se 0.91 -3.38 -0.86", "Pd 2.89 1.84 0.12", "Se -1.89 4.15 0.90", "Se -2.98 -0.30 -0.72", "Se 3.67 -1.76 0.62", "Se -0.27 -4.68 0.72", "Pd 0.24 4.83 0.09"], "next_states_found": [{"higher_by_eV": {"HSE06": 0.1}, "net_spin_μB": 1, "structure": "One Cu lies 0.20 Å along the normal and 0.10 Å sideways from a site of Pd, with 3 Se at 2.34, 2.36 and 2.44 Å. A site of Se is empty, and around it Pd–Se is 2.98 Å, against 3.74 Å in the perfect sheet. The two sites are 2.44 Å apart. Of the host's atoms, these have drawn together: Pd–Se from 3.74 to 2.98 Å. The sheet bends by 0.2 Å across the cell."}]}, {"charge": -1, "method": "HSE06", "net_spin_μB": 0, "structure": "One Cu lies 0.17 Å along the normal and 0.33 Å sideways from a site of Pd, with 3 Se at 2.33 (×2) and 2.43 Å. A site of Se is empty, and around it Pd–Se is 2.74 Å, against 3.60 Å in the perfect sheet. The two sites are 2.43 Å apart. Of the host's atoms, these have drawn together: Pd–Se from 3.60 to 2.74 Å. The sheet bends by 0.3 Å across the cell.", "Bader_charges_e": ["Cu +0.38"], "one_electron_levels_in_the_gap_eV": {"HSE06": ["0.04: filled, 70% on Se, 29% on Pd", "0.16: filled, 71% on Se, 25% on Pd, 5% on Cu", "0.32: filled, 72% on Se, 28% on Pd", "0.58: filled, 60% on Se, 27% on Cu, 13% on Pd", "2.00: empty, 54% on Se, 46% on Pd"], "r²SCAN+rVV10 with spin–orbit coupling": ["0.02 (×2): filled", "0.15 (×2): filled", "0.29 (×2): filled", "0.57 (×2): filled", "1.41 (×2): empty"]}, "charge_correction_eV": 0.68, "nearest_atoms": ["Cu 0.32 -1.28 -0.27", "Se 0.43 2.56 -0.33", "Pd -2.26 2.10 -0.02", "Se 2.27 -0.16 -0.84", "Se -1.78 -1.63 0.70", "Se 0.96 -3.43 -1.20", "Pd 2.88 1.95 0.11", "Se -1.87 4.24 0.95", "Se -3.00 -0.19 -0.72", "Se 3.63 -1.67 0.42", "Se -0.21 -4.57 0.50", "Pd 0.25 4.96 0.14"], "next_states_found": [{"higher_by_eV": {"HSE06": 0.04}, "net_spin_μB": 0, "structure": "One Cu lies 0.34 Å along the normal and 0.38 Å sideways from a site of Pd, with 3 Se at 2.33 (×2) and 2.41 Å. A site of Se is empty, and around it Pd–Se is 2.92 Å, against 3.74 Å in the perfect sheet. The two sites are 2.44 Å apart. Of the host's atoms, these have drawn together: Pd–Se from 3.74 to 2.92 Å. The sheet bends by 0.4 Å across the cell."}]}], "lowest_neutral_shapes_of_the_search": [{"method": "r²SCAN+rVV10, roughly, in the small cell", "above_the_lowest_eV": 0.0, "net_spin_μB": 1, "structure": "One Cu lies 0.09 Å along the normal and 0.19 Å sideways from a site of Pd, with 3 Se at 2.32 (×2) and 2.38 Å. A site of Se is empty, and around it Pd–Se is 2.71 Å, against 3.58 Å in the perfect sheet. The two sites are 2.43 Å apart. Of the host's atoms, these have drawn together: Pd–Se from 3.58 to 2.71 Å."}, {"method": "r²SCAN+rVV10, roughly, in the small cell", "above_the_lowest_eV": 0.18, "net_spin_μB": 1, "structure": "One Cu lies 0.22 Å along the normal and 0.13 Å sideways from a site of Pd, with 3 Se at 2.32, 2.34 and 2.43 Å. A site of Se is empty, and around it Pd–Se is 3.01 Å, against 3.75 Å in the perfect sheet. The two sites are 2.45 Å apart. The sheet bends by 0.2 Å across the cell."}, {"method": "r²SCAN+rVV10, roughly, in the small cell", "above_the_lowest_eV": 0.36, "net_spin_μB": 1, "structure": "One Se lies 1.43 Å inwards and 0.25 Å sideways from a site of Se, with 1 Se at 2.36 Å and 2 Pd at 2.45 Å. One Cu lies 0.07 Å along the normal and 0.29 Å sideways from a site of Pd, with 3 Se at 2.31 (×2) and 2.38 Å. A site of Se is empty, and around it Pd–Se is 2.65 Å, against 3.58 Å in the perfect sheet. Of the host's atoms, these have drawn together: Pd–Se from 3.58 to 2.65 Å. The sheet bends by 0.4 Å across the cell."}], "run_times": ["r²SCAN+rVV10 single point in our DFT code (48 atoms): 26 s on 4 vCPUs (AMD EPYC).", "r²SCAN+rVV10 rough relaxations of the search, up to eight in turn, in our DFT code, 21 runs (47 atoms): 152 to 2,120 s each on 4 vCPUs (AMD EPYC 9755).", "relaxations with a learned potential, and not DFT (47 atoms): 4 s on one shared H100.", "r²SCAN+rVV10 single point in our DFT code, 6 runs (71 to 72 atoms): 30 to 154 s each on 16 vCPUs (AMD EPYC, AMD EPYC 9755).", "r²SCAN+rVV10 relaxation in our DFT code, 15 runs (71 atoms): 136 to 446 s each on 16 vCPUs (AMD EPYC 9755, Intel Xeon Platinum 8488C).", "HSE06 single point in our DFT code (72 atoms): 16 s on one H200.", "HSE06 relaxation in our DFT code, 15 runs (71 atoms): 12 to 26 s each on one H100.", "HSE06 search for a lower electronic state in our DFT code, 5 runs (71 atoms): 26 to 39 s each on one H100.", "r²SCAN+rVV10 search for a lower electronic state in our DFT code, 5 runs (71 atoms): 332 to 414 s each on 16 vCPUs (AMD EPYC 9755).", "screened hybrid single point in our DFT code (72 atoms): 26 s on one H200.", "screened hybrid single point with a search for a lower electronic state in our DFT code, 4 runs (71 atoms): 41 to 84 s each on one H100.", "rev-vdW-DF2 single point in our DFT code (72 atoms): 23 s on 16 vCPUs (AMD EPYC).", "rev-vdW-DF2 relaxation with a search for a lower electronic state in our DFT code, 4 runs (71 atoms): 77 to 270 s each on 16 vCPUs (AMD EPYC 9755).", "r²SCAN+rVV10 spin–orbit single point in our DFT code (72 atoms): 11 s on one H200.", "r²SCAN+rVV10 spin–orbit single point with a search for a lower electronic state in our DFT code, 4 runs (71 atoms): 18 to 36 s each on one H100."]}